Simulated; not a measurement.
{"material": "amorphous La₆₀Ti₂₅Zr₁₀Si₅ oxide", "nominal_atomic_percent": {"La": 22.22, "O": 62.96, "Si": 1.85, "Ti": 9.26, "Zr": 3.7}, "how_its_cells_were_made": "The learned potential PET-MAD-S 1.6 cooled 6 melts of about 99 atoms (starting temperature 3900 to 4400 K) at 85 to 96 K/ps, with its pressure corrected to DFT's, to 45% of their starting temperature, and then to 300 K in a few ps. VASP, in r²SCAN+rVV10 without spin, then relaxed each glass's atoms and volume at 0 K. Springs kept the hot anions from pairing. So fast a quench leaves more disorder than a real glass has, and the composition may really crystallise or unmix.", "cell": "Number 5 of 6. One cell's values scatter about the glass's.", "atoms_in_the_cell": {"La": 22, "O": 63, "Si": 2, "Ti": 9, "Zr": 4}, "structure": {"method": "A learned potential's quench, last relaxed in r²SCAN+rVV10 by our DFT code.", "cubic_cell_side_angstrom": 11.374, "positions_angstrom": {"La": [[10.02, 5.21, 8.27], [7.46, 0.37, 5.45], [6.65, 3.56, 3.31], [3.13, 2.54, 5.56], [10.13, 3.07, 4.87], [6.31, 3.5, 7.3], [4.34, 6.86, 10.41], [8.32, 0.89, 9.18], [4.14, 10.65, 0.01], [9.37, 8.97, 3.12], [0.22, 1.23, 7.95], [9.47, 3.28, 0.34], [0.3, 0.21, 0.23], [4.26, 6.03, 4.8], [3.09, 3.15, 11.06], [0.62, 6.5, 4.9], [2.18, 5.76, 7.85], [2.66, 9.36, 7.07], [9.99, 9.06, 7.3], [1.99, 9.17, 2.92], [6.15, 7.64, 1.99], [9.17, 7.44, 11.16]], "O": [[6.15, 5.62, 8.75], [7.53, 9.43, 7.36], [1.96, 7.09, 0.63], [1.9, 9.92, 0.08], [2.07, 1.4, 9.63], [7.88, 9.11, 1.08], [6.73, 5.85, 3.89], [2.59, 7.88, 9.08], [8.99, 11.31, 1.9], [2.49, 5.21, 10.13], [5.2, 4.12, 10.63], [7.11, 9.63, 4.14], [0.97, 2.14, 4.55], [10.38, 1.38, 10.08], [8.78, 5.15, 10.25], [3.38, 11.07, 2.44], [3.3, 2.54, 3.2], [0.1, 4.05, 10.21], [9.64, 5.49, 4.71], [1.74, 1.84, 1.03], [7.96, 5.57, 6.8], [1.95, 4.64, 1.37], [10.67, 3.23, 7.17], [4.59, 8.37, 3.86], [7.21, 3.92, 0.67], [5.01, 10.11, 6.31], [8.6, 6.87, 2.29], [9.63, 0.58, 4.35], [5.14, 3.94, 5.32], [4.02, 2.8, 7.87], [6.29, 7.38, 5.92], [10.6, 5.47, 0.92], [7.75, 2.69, 5.31], [9.66, 0.04, 7.37], [11.32, 10.66, 2.65], [0.66, 9.78, 8.49], [7.33, 3.03, 9.49], [4.28, 5.95, 1.56], [10.6, 9.31, 10.93], [5.93, 11.13, 1.61], [2.42, 6.64, 3.23], [5.21, 2.3, 1.43], [4.66, 8.57, 0.5], [6.52, 0.83, 7.58], [3.35, 7.17, 6.52], [4.8, 1.49, 10.26], [2.32, 4.73, 5.73], [8.84, 7.49, 8.7], [7.7, 1.37, 0.13], [5.53, 8.31, 8.79], [0.16, 4.49, 3.36], [11.02, 7.37, 2.99], [6.82, 10.6, 10.23], [9.05, 7.96, 5.32], [5.54, 1.22, 4.15], [1.35, 8.92, 5.06], [0.03, 6.76, 10.02], [2.48, 0.68, 7.07], [6.75, 6.65, 11.21], [4.0, 10.7, 8.87], [0.11, 6.68, 7.2], [8.96, 3.99, 2.66], [10.75, 1.87, 2.22]], "Si": [[2.68, 6.09, 1.73], [10.2, 0.47, 2.86]], "Ti": [[5.75, 8.97, 5.1], [6.93, 5.0, 10.46], [0.76, 5.44, 11.09], [8.08, 6.37, 5.13], [6.15, 2.49, 11.15], [4.5, 1.11, 2.71], [7.43, 10.89, 0.75], [3.5, 1.15, 8.56], [9.96, 5.61, 2.66]], "Zr": [[5.94, 10.25, 8.31], [7.0, 7.29, 7.87], [1.02, 8.63, 10.17], [1.31, 2.89, 2.72]]}}, "density": {"method": "The volume that VASP's r²SCAN+rVV10 gave after the learned potential's quench.", "known_error": "It was 4% from the measured density (root mean square) in 45 oxide glasses and dense films.", "g_per_cm3": 5.55}, "thermal_conductivity": {"method": "Calculated by the harmonic theory of Allen and Feldman, in r²SCAN+rVV10 without spin, by our plane-wave PAW DFT code. That relaxed the cell's atoms again at its volume, to 0.003 eV/Å, and found its force constants by perturbation theory, at 500 eV and Γ. They were interpolated to 4×4×4 wavevectors, with the long-ranged forces of the Born charges. A mode's diffusivity sums its couplings to the others by the heat flux, and we gave that sum's delta function a Gaussian's standard deviation of 0.97 meV, which is four spacings of the lower half of the modes. The modes have Bose–Einstein statistics, and the structure is frozen at every temperature. Anharmonicity, the long free paths of sound waves, any electrons' heat and a film's interfaces are left out.", "known_error": "It usually reads low, and it failed its check on films. For about 55 bulk oxide glasses at room temperature, it gave a median 0.8 of the measured value, and 0.65 to 1.1 for eight in ten. About a quarter of those were measured as diffusivities, which we multiplied by our own heat capacities. For 19 oxide and nitride films the median was 0.8 too, but that range was 0.5 to 1.6, and it predicted the changes between one laboratory's films no better than assuming none. In–Zn and In–Ga–Zn oxides read 0.45 to 0.75, and no oxide of Hf or Zr could be checked. Other temperatures are nearly unchecked, and the cold values can be much lower still, as Si₃N₄'s was at 100 K.", "at_300_k_w_per_m_k": 0.743, "along_x_y_and_z_at_300_k_w_per_m_k": [0.758, 0.725, 0.747], "by_temperature_w_per_m_k": {"100 K": 0.385, "150 K": 0.527, "200 K": 0.627, "250 K": 0.695, "300 K": 0.743, "400 K": 0.801, "500 K": 0.832, "600 K": 0.85}}, "dielectric_response": {"method": "Perturbation theory in r²SCAN+rVV10 by our DFT code, on a shifted 2×2×2 mesh, with the ions' part from the harmonic modes at Γ. One soft mode can dominate that part in a cell.", "known_error": "These weren't themselves checked against measurements. In 356 oxide cells both constants were a median 2% above those of a method in VASP, whose static constant erred by about 25% against measured oxides. That one was 1.6 to 1.8 times too high for five of nine films with much La or Zr, and only 0.4 to 0.6 of the four highest measured constants, those of Nb₂O₅, SrTa₂O₆, LaLuO₃ and a bismuth borate.", "electronic_dielectric_constant": 4.35, "static_dielectric_constant": 23.3, "mean_born_charges_e": {"La": 4.17, "O": -2.53, "Si": 3.33, "Ti": 4.57, "Zr": 4.96}}, "run_times": ["r²SCAN+rVV10 relaxation, perturbation theory with a field and Allen–Feldman sums in our DFT code (100 atoms): 670 s on 16 vCPUs (AMD EPYC)."]}